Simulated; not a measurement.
{"formula": "K3Pr2HoTe6", "space_group": "C2/m", "property": "relaxed structure and formation energy", "method": {"name": "r²SCAN+rVV10", "program": "our DFT code"}, "notes": ["A learned potential took the relaxation's first steps, and DFT finished it. No distortion of lower symmetry was looked for, except any that an order of spins or orbitals brings, so the crystal may be unstable against one.", "The values with spin–orbit coupling rest on a further run, with no atom moved. All the others leave it out. In our tests on six compounds, our DFT code and VASP differed by 0.01 eV per atom on average in the coupling's effect on the formation energy.", "The hull is built from a list of measured and predicted phases of these elements, in the same method. Most of those were relaxed by a learned potential and then loosely by DFT, which in a few left the potential's cell as it was.", "A label such as K1 counts that element's sites, in the structure's order.", "The formation energy is relative to bcc K, double hcp Pr, hcp Ho (taken without spin, though weak 5d moments would lower that metal by about 20 meV per atom in r²SCAN with 4f frozen) and trigonal Te.", "Our list of phases has no other structure of this formula, so none was compared.", "Pr and Ho are calculated as trivalent, with their 4f electrons held in the core, so those moments and levels are left out. Their PAW files are pslibrary's, regenerated with an added f projector that was set by agreement with VASP.", "Holding 4f in the core leaves false steps in formation energy from one lanthanide to the next. The energy above the hull mostly cancels these steps. A frozen 4f shell overstates the lanthanides' contraction. In our r²SCAN tests against measured cells, insulators' volumes were typically 2% too large with Pr or Nd and 1 to 2% too small with Dy to Tm, against 0.5% too large with Y, La or Lu.", "The gap in r²SCAN+rVV10 is typically 20 to 30% too narrow, by our tests.", "With spin–orbit coupling a gap in r²SCAN+rVV10 is usually too narrow, so it needn't be nearer the real one than the gap without.", "Its values with spin–orbit coupling are our DFT code's without it, plus the changes that VASP finds in r²SCAN, since our DFT code can't add it with our PAW files that hold 4f electrons in the core."], "structure": {"cell": {"a": 7.892, "b": 13.671, "c": 8.526, "beta": 108}, "sites": [["K", "2a", 0, 0, 0], ["K", "4g", 0, 0.3299, 0], ["Pr", "4h", 0, 0.1662, 0.5], ["Ho", "2d", 0, 0.5, 0.5], ["Te", "4i", 0.2499, 0, 0.7175], ["Te", "8j", 0.2335, 0.3385, 0.7163]], "relaxed_in": "r²SCAN+rVV10", "before_relaxation": {"source": "a calculated one from the Alexandria database", "space_group": "C2/m", "cell": {"a": 7.958, "b": 13.785, "c": 8.671, "beta": 107.85}, "sites": [["K", "2a", 0, 0, 0], ["K", "4g", 0, 0.3305, 0], ["Pr", "4h", 0, 0.1663, 0.5], ["Ho", "2d", 0, 0.5, 0.5], ["Te", "4i", 0.248, 0, 0.7135], ["Te", "8j", 0.2326, 0.3382, 0.7128]]}}, "values": {"formation_energy_eV_per_atom": -1.662, "energy_above_hull_meV_per_atom": 4, "band_gap_eV": 1.52, "gap_is_direct": false, "least_direct_gap_eV": 2.07, "density_g_per_cm3": 5.05, "volume_Å3_per_atom": 36.45, "magnetic_order_without_4f_moments": "none", "formation_energy_with_spin_orbit_eV_per_atom": -1.648, "band_gap_with_spin_orbit_eV": 1.23, "least_direct_gap_with_spin_orbit_eV": 1.95, "dimensions_of_bonding": 3, "is_polar": false, "nearest_neighbours_Å": {"Ho–Te": 3.09, "Pr–Te": 3.2, "K–Te": 3.47}, "neighbours": {"K1": "6 Te (4 at 3.47 and 2 at 3.55 Å) [KTe₆ octahedron, angles 79 to 101°]", "K2": "6 Te (2 at 3.47, 2 at 3.49 and 2 at 3.53 Å) [KTe₆ octahedron, angles 79 to 100°]", "Pr": "6 Te at 3.20 Å [PrTe₆ octahedron, angles 85 to 93°]", "Ho": "6 Te (4 at 3.09 and 2 at 3.10 Å) [HoTe₆ octahedron]", "Te1": "1 Ho at 3.10 Å, 2 Pr at 3.20 Å and 3 K (2 at 3.49 and 1 at 3.55 Å)", "Te2": "1 Ho at 3.09 Å, 2 Pr at 3.20 Å and 3 K (2 at 3.47 and 1 at 3.53 Å)"}, "lowest_mixture_of_other_formulas": [{"formula": "KPrTe2", "space_group": "R-3m", "share_of_atoms": 0.667, "formation_energy_eV_per_atom": -1.675, "structure_is_from": "the Materials Project"}, {"formula": "KHoTe2", "space_group": "R-3m", "share_of_atoms": 0.333, "formation_energy_eV_per_atom": -1.648, "structure_is_by_analogy": true}], "energy_above_that_mixture_meV_per_atom": 4}, "notes_on_the_results": {"notes": ["Through its 6 Te, Pr shares edges with 3 Pr and 3 Ho. Through its 6 Te, Ho shares edges with 6 Pr. That count leaves out K.", "No moments survive from a start with parallel spins.", "The band gap is indirect, from Γ to the zone-boundary point k = (0, 1, 0). The least direct gap lies at a point near k = (0, 0.84, 0). Here k is in the reciprocal axes of the conventional cell.", "In VASP's r²SCAN, the gap with spin–orbit coupling is 1.27 eV, against 1.56 eV without it. Its band edges weren't searched for again with spin–orbit coupling, so its gap with that may be too wide."], "on_the_method": {"known_error": "On compounds with a large volume per atom in our tests, it missed measured formation enthalpies by 0.06 eV per atom and volumes by 1.7% on average. Its competing phases and elements may have used any of our builds. Put on one zero, their energies agreed within 0.13 meV per atom in nine of ten, but about one magnetic run in fifty ended in another state."}}, "run_times": {"relaxation_and_ground_state": ["The learned potential PET-OMat, first guess at the structure, which DFT may not use (12 atoms): 5 s on 4 vCPUs (AMD EPYC).", "Our DFT code, r²SCAN+rVV10 single point (12 atoms, 3×3×3 k-mesh, spin-polarised): 35 s on 4 vCPUs (Intel Xeon).", "Our DFT code, r²SCAN+rVV10 relaxation, 2 runs (12 atoms): 8 s (100 k-points, 2 steps) and 31 s (3×3×3 k-mesh, 6 steps) on 16 vCPUs.", "Our DFT code, r²SCAN+rVV10 single point with band energies, 2 runs (12 atoms, 3×3×3 k-mesh): 10 s (bands at 52 k-points) and 29 s (bands at 81 k-points) on 16 vCPUs (Intel Xeon).", "Our DFT code, r²SCAN+rVV10 single point with band energies (12 atoms, 3×3×3 k-mesh, bands at 16 k-points): 24 s on 4 vCPUs (Intel Xeon)."]}}